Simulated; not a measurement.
{"formula": "MgHg2Te3", "space_group": "Cc", "property": "point defect", "of": {"defect": "Te vacancy", "site": ["Te", "4a", 0.3723, 0.0841, 0.1258]}, "method": {"name": "HSE06 supercell at one k-point, with the atoms held where r²SCAN+rVV10 left them after a search in PBEsol, and corrected for its size", "program": "VASP 6.6.1, with our DFT code for the band gap and the permittivities, and pydefect 0.10.1 for the correction", "known_error": "Seven anion vacancies' levels were 0.5 eV from measured ones on average."}, "notes": ["Only the nearest neighbours are listed, so longer bonds may be left out.", "The remaining notes are on the crystal's structure and ground state.", "The ground state's two gaps alone don't show whether spin–orbit coupling has inverted the bands.", "Without spin–orbit coupling, a narrow gap in r²SCAN+rVV10 of a compound of Sb, Te, Hg or Tl can be too wide as well as too narrow.", "With spin–orbit coupling a gap in r²SCAN+rVV10 is usually too narrow, unless the bands are inverted, so it needn't be nearer the real one than the gap without."], "caution": "Some of these results are doubtful; see the notes after them.", "structure": {"cell": {"a": 7.952, "b": 13.764, "c": 7.976, "beta": 109.63}, "sites": [["Mg", "4a", 0, 0.0832, 0], ["Hg", "4a", 0.0017, 0.4171, 1.0021], ["Hg", "4a", 0.0029, 0.2491, 0.504], ["Te", "4a", 0.3723, 0.0841, 0.1258], ["Te", "4a", 0.3799, 0.252, 0.6274], ["Te", "4a", 0.3798, 0.4196, 0.1303]], "relaxed_in": "r²SCAN+rVV10", "starting_structure": "a calculated one from the Open Quantum Materials Database"}, "values": {"host_band_gap_eV": 1.05, "stable_charges": [2, 0], "further_charges_may_be_stable": true, "transition_levels": [{"charges": "+2/0", "above_valence_band_eV": 0.72, "below_conduction_band_eV": 0.34}]}, "ground_state": {"method": "r²SCAN+rVV10", "program": "our DFT code", "energy_above_hull_meV_per_atom": 13, "magnetic_order": "none"}, "notes_on_the_results": {"notes": ["Charges from +2 to 0 were calculated, in a supercell of 48 atoms whose images lie 12.2 Å apart. There, at one mean-value k-point, away from Γ, VASP relaxed ten defect structures with PBEsol, and then, with r²SCAN+rVV10, the best at each charge that the defect held. A relaxation stops, often at its first step in the second functional, once it is predicted to gain under 4 meV more in the first or 8 meV in the second, and that gain is counted. One that runs out of steps may have up to 50 meV left. The size correction (after Kumagai and Oba) uses a static permittivity taken as 15.0 to 16.0 by axis. In our DFT code's perturbation theory with r²SCAN a polar vibration is too near zero in frequency to fix the permittivity, and that vibration is taken as real and very soft. Of three sites it is on the one that is lowest at a charge of +2, by 0.02 and 0.34 eV in PBEsol. Its other charges were started only there, and on another site its levels may differ.", "VASP then ran HSE06 on two of the defect's structures and on the perfect cell, with the atoms held. Those are the states that were stable in r²SCAN or might become so, and the hybrid hasn't tested any other charge. The valence-band top is the perfect cell's highest level, moved by r²SCAN's step from its k-point to the true top, and the gap of 1.1 eV is HSE06's by our DFT code. These values leave out spin–orbit coupling, which narrows the ground state's gap by 0.24 eV.", "As the Fermi level rises through the gap, the defect's charge goes from +2 to 0. (+2/0) lies 0.72 eV above the valence-band top and 0.34 eV below the conduction-band bottom. It takes more than one electron at once (negative U), and there the charge +1 lies 0.32 eV higher by a hydrogen-like estimate. No negative state was found to be stable in the gap.", "Counting from the valence-band top, the study from r²SCAN+rVV10's energies, in the same gap, has (+2/0) at 0.47 eV.", "At a charge of +2, its nearest Mg (at first 2.79 Å away) moves about 0.75 Å outwards, and its 3 nearest Hg (at first 2.83 Å away) move about 0.75 Å outwards. At a charge of 0, one Hg atom nearby moves 1.8 Å towards the site, and then has 1 Mg at 2.81 Å and 1 Te at 3.42 Å.", "No run was made at a negative charge, since the search stops where PBEsol shows no level of the defect's own for more electrons, so such a state isn't ruled out."]}, "run_times": {"this_property": ["Our DFT code, r²SCAN single point, 2 runs (12 atoms): 11 s (3×3×3 k-mesh) and 1.9 min (96 k-points) on 4 vCPUs (AMD EPYC).", "Our DFT code, r²SCAN single point with band energies, 2 runs (12 atoms, 63 k-points): 37 s (bands at 5 k-points) and 87 s (bands at 84 k-points) on 4 vCPUs (Intel Xeon 6975P-C).", "Our DFT code, HSE06 single point with band energies (12 atoms, 36 k-points, bands at 1 k-point): 1.8 min on 32 vCPUs (AMD EPYC).", "Our DFT code, r²SCAN single point with band energies (12 atoms, 60 k-points, bands at 4 k-points): 30 s on 4 vCPUs (AMD EPYC).", "Our DFT code, r²SCAN DFPT Γ-point phonons, permittivity and Born charges with their ground state (12 atoms, 96 k-points, further k-points of its own for the field's response): 4.6 min on 16 vCPUs (AMD EPYC).", "pydefect, finite-size charge corrections, 9 runs: 2 to 3 s each on 4 vCPUs (AMD EPYC), summing to 21 s.", "Its runs, timed or not, include those on the perfect crystal, and the semilocal search for the defect's structures."]}}